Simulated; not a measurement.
{"formula": "Ti4Rh2Pd3", "space_group": "C2/m", "property": "magnetic ground state among collinear orders", "method": {"name": "r²SCAN", "program": "dft", "known_error": "On metals with no moment on V to Ni or in an f shell in our tests, it told rightly whether a magnet has a net moment or is an antiferromagnet in 4 of 7, gave moments to 7 of 18 that have no magnetic order, and made weak magnets' moments several times too large. Its competing phases and elements may have used any of our builds. Put on one zero, their energies agreed within 0.13 meV per atom in nine of ten, but about one magnetic run in fifty ended in another state."}, "notes": ["The moments are spins alone, and a site's is that within a sphere whose radius is about 0.4 of its atom's shortest bond.", "A label such as Ti1 counts that element's sites, in the structure's order.", "The polarisation is averaged over about 0.1 eV."], "caution": "Some of these results are doubtful; see the notes after them.", "values": {"magnetic_order": "ferromagnetic", "kind_of_order_is_decided_in_this_method": false, "net_moment_μB_per_formula_unit": 1.49, "magnetisation_T": 0.13, "site_moments_μB": {"Ti1": 0.2, "Ti2": 0.38, "Rh": -0.05, "Pd1": 0.03}, "spin_polarisation_at_fermi_level_percent": 21, "list_of_orders": [{"order": "parallel spins", "energy_meV_per_magnetic_atom": 0}, {"order": "spins opposed in none of the Ti2–Ti2 pairs at 2.91 Å, none at 3.72 Å and all at 6.50 Å (0.4 μB on only half of the Ti)", "energy_meV_per_magnetic_atom": 0.7}, {"order": "spins opposed in none of the Ti2–Ti2 pairs at 2.91 Å, all of the Ti1–Ti2 pairs at 3.45 Å, all of the Ti2–Ti2 pairs at 3.72 Å and none at 6.50 Å", "energy_meV_per_magnetic_atom": 1.0}]}, "structure": {"cell": {"a": 8.433, "b": 3.919, "c": 8.374, "beta": 101.43}, "sites": [["Ti", "4i", 0.0283, 0, 0.3362], ["Ti", "4i", 0.3328, 0, 0.1155], ["Rh", "4i", 0.328, 0, 0.7879], ["Pd", "2a", 0, 0, 0], ["Pd", "4i", 0.3393, 0, 0.4376]], "relaxed_in": "r²SCAN", "starting_structure": "a calculated one from the Alexandria database"}, "ground_state": {"method": "r²SCAN", "program": "dft", "energy_above_hull_meV_per_atom": 66}, "notes_on_the_results": {"notes": ["By their coarse meshes of k-points, the list's energies can be several meV off.", "The magnetic order is undecided, since the lowest states are too close to rank with confidence. One of them has opposed spins and no net moment, and the values are for another. DFT often gives a metal weak moments that the real one lacks, so this one's may not be real.", "This is the lowest state found from 27 collinear starts. The list's distances and energies, per Ti, are from rougher runs with fewer k-points, on the structure relaxed from parallel spins. With the two compared states relaxed and with the full k-points, the best other state lies 0.6 meV per Ti higher. The list leaves out further states, from +2.2 up."]}}